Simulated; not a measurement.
{"film": "amorphous AlN", "guest": "Rb", "method": "Plane-wave PAW DFT in our DFT code, at Γ, in fixed periodic cells with one added atom of the guest. Many starts were proposed by a learned potential, and r²SCAN found every structure here, with a cutoff of 330 eV, coarse grids and a held total spin. Energies are single points at those structures, with a free spin and the program's search for lower electronic states, in r²SCAN, r²SCAN+rVV10 and PBEsol at 570 eV, and in HSE06 and DD-PBE0 at 510 eV. (The cutoffs are smooth, and the program's warnings quote their upper ends, 10% higher.) Another method may prefer another site, spin or path than r²SCAN's. DD-PBE0 is PBE0 with 1/ε∞ of exact exchange, here 0.23. A full shell with a wide gap was tested for a magnetic state only in r²SCAN. There is no spin–orbit coupling, and no thermal or zero-point term. A cell's highest filled and lowest empty Kohn–Sham levels are given where they lie at the guest, shifted for its images, which can put them outside the gap.", "cells": "The film is modelled by 6 periodic cells, with no surface, which were chosen from 12 for a low energy and a wide gap. First the learned potential PET-MAD-S 1.6 quenched them from the melt at a median rate of about 100 K/ps, with springs to keep hot anions from pairing. r²SCAN, in an earlier build of our DFT code, then aged each by keeping whichever of over 100 local disturbances lowered it, and r²SCAN+rVV10 relaxed it to zero stress. This record uses 3 of them.", "check_against_measurements": "We found no measured energy of solution or charge level to check these against. Ten ions' bonds in silica, two silicate glasses and As₂Se₃ were a mean of 3.7% from those in X-ray absorption, and mostly too long, which missed our mark of 3%. The measured ions have compensating charges nearby, which these lack, and six are in a glass of another composition.", "known_errors": "Cells scatter by a median 0.14 eV, and in 10 trials another seed's first search moved the stablest energy by a mean of 0.15 eV (each about 6% of a typical one), and at worst by 0.65 eV. In cells four times as large, 9 energies at charge +1 moved by a mean of 0.02 eV (about 1%), 16 at +2 by 0.10 eV (2%), and 10 at higher charges by 0.25 eV (5%), and at worst by 0.53 eV. About a tenth of charged sites have a potential that is centred away from the guest, and can be further off. VASP's r²SCAN, at the same structures, differed from 21 energies of solution by a mean of 0.04 eV (1.5%). A search twice as hard found a site over 0.1 eV lower for 16 of 81 charges, and ended that much higher for 3. Real films have rarer and deeper sites, and other defects, than a few small cells do, and their density may differ.", "film_alone": {"atoms_in_a_cell": {"Al": 54, "N": 54}, "density_g_per_cm3": 3.11, "r²SCAN_permittivity_at_Γ_as_a_median_of_three_cells": {"static": 9.71, "optical": 4.26}, "gap_at_Γ_eV": {"r²SCAN": 2.81, "r²SCAN+rVV10": 2.77, "PBEsol": 2.27, "HSE06": 3.54, "DD-PBE0": 4.12}}, "definitions": "An energy of solution is that of moving one atom from its own crystal (bcc Rb, relaxed in each semilocal method on a dense mesh), or from the vacuum, to the lowest site found in a cell. Any electrons go to or from the middle of that method's gap. A real contact sets another Fermi level, and each eV higher adds the charge × 1 eV, so a negative energy needn't mean that the metal dissolves. A charge is the whole cell's, and needn't be the guest's oxidation state. Its images are corrected by Kumagai and Oba's scheme. Charges from 0 to +1 were tried. A learned potential relaxed over 100 starts in a cell, in its voids and its bonds, and at each charge r²SCAN relaxed the lowest few and some others. The guest replaces no atom, so a slow reaction with the film could end lower. A charge has values only if r²SCAN leaves no loose electron, hole or spin in the film in at least half of the cells, though the film's own bonds may take up or give a pair of electrons. A level under 0 or over the gap lies in a band. Two of the film's atoms count as bonded up to 0.33 Å over their covalent radii's sum, unless both are Si, Ge, B or P and they share two or more N, O or C neighbours. A bond is listed as broken or made only if their distance also changes by over 0.5 Å, and a metal's contacts with metals, Si or Ge aren't listed.", "stablest_charge_at_mid-gap": {"r²SCAN": "+1", "r²SCAN+rVV10": "+1", "PBEsol": "+1", "HSE06": "+1", "DD-PBE0": "+1"}, "its_mean_energy_of_solution_eV": {"from_its_crystal": {"r²SCAN": 1.8, "r²SCAN+rVV10": 1.48, "PBEsol": 1.33}, "from_the_free_atom": {"r²SCAN": 1.06, "r²SCAN+rVV10": 0.66, "PBEsol": 0.5, "HSE06": 0.93, "DD-PBE0": 0.93}}, "references'_moments_μB": {"the_free_atom": 1.0}, "methods_agree_on": {"the_sign_from_its_crystal": true, "the_sign_from_the_free_atom": true}, "by_charge": {"+1": {"mean_from_its_crystal_eV": {"r²SCAN": 1.8, "r²SCAN+rVV10": 1.48, "PBEsol": 1.33}, "mean_from_the_free_atom_eV": {"r²SCAN": 1.06, "r²SCAN+rVV10": 0.66, "PBEsol": 0.5, "HSE06": 0.93, "DD-PBE0": 0.93}, "r²SCAN_lowest_sites": {"cell 1": {"from_its_crystal_eV": 2.43, "charge_correction_in_that_eV": 0.1, "film's_bonds_changed": {"broken": {"Al–N": 5}, "made": {"Al–N": 7}}, "neighbours_Å": "N 2.51, N 2.62, Al 2.86, N 2.91, Al 2.99, Al 3.05, N 3.07, N 3.08, Al 3.47", "guest's_Bader_charge_e": 0.73, "cell's_moment_μB": 0, "atoms_within_3.6_Å_of_the_guest_xyz": "N 1.93 -1.29 0.95; N -1.73 -0.65 1.86; Al 0.00 2.78 -0.69; N -1.70 2.16 -0.94; Al -2.17 0.67 -1.95; Al -2.44 -1.72 0.59; Al 0.65 -1.36 -2.65; N -0.72 -0.07 -2.99; N -2.74 -0.87 -1.10; N 0.72 2.97 0.94; Al 1.64 -0.85 2.62; N 1.15 2.32 -2.02; Al 2.41 2.10 1.27; Al 2.63 1.25 -1.88; N -1.29 -3.24 0.43; N 1.14 -2.89 -1.66; Al 2.24 -2.74 -0.09; N 3.37 1.22 -0.14"}, "cell 2": {"from_its_crystal_eV": 1.05, "charge_correction_in_that_eV": 0.19, "film's_bonds_changed": {"broken": {"Al–N": 7}, "made": {"Al–N": 7}}, "neighbours_Å": "N 2.65, N 2.67, N 2.84, N 2.85, Al 2.86, Al 2.92, N 2.94, N 2.97, N 3.00, Al 3.07, N 3.30", "guest's_Bader_charge_e": 0.7, "cell's_moment_μB": 0, "atoms_within_3.6_Å_of_the_guest_xyz": "N 0.97 -2.30 0.87; N -0.50 0.80 -2.50; N 0.11 1.95 2.06; N -2.44 1.02 1.05; Al -0.65 -2.74 -0.47; Al 2.03 1.16 1.76; N 2.91 0.01 0.40; N -2.13 -2.01 0.45; N 1.75 -1.30 -2.05; Al 0.46 2.33 -1.88; Al -1.25 2.66 0.89; Al 0.24 -0.95 -2.92; Al -1.33 0.87 2.75; Al -3.15 -0.46 0.03; Al 2.84 0.07 -1.51; Al 0.88 -1.53 2.71; N -0.88 -0.91 3.05; N -1.04 -2.21 -2.33; N 2.25 1.94 -1.69; Al -2.25 1.53 -2.13; N -0.55 3.35 -0.76; Al 2.94 -1.81 0.75"}, "cell 3": {"from_its_crystal_eV": 1.92, "charge_correction_in_that_eV": 0.2, "film's_bonds_changed": {"broken": {"Al–N": 10}, "made": {"Al–N": 11}}, "neighbours_Å": "N 2.74, N 2.81, N 2.91, N 2.92, N 2.96, Al 2.97, Al 3.03, N 3.08, Al 3.08, N 3.08, Al 3.12, N 3.37", "guest's_Bader_charge_e": 0.75, "cell's_moment_μB": 0, "highest_filled_level": {"over_the_film's_valence_edge_eV": -0.19, "share_on_the_guest": 0.01}, "atoms_within_3.6_Å_of_the_guest_xyz": "N -0.54 -0.46 -2.65; N -0.03 2.21 1.74; N -2.65 0.46 1.12; N 2.52 -1.40 0.49; N -0.20 -2.17 2.00; Al 1.60 -1.48 2.01; Al -0.29 1.40 -2.67; N 1.37 0.23 2.74; Al 1.88 1.71 1.74; N -0.67 2.67 -1.37; Al -1.84 -2.33 0.94; Al 0.50 -2.06 -2.40; Al -0.32 0.99 3.18; N 0.61 -3.16 -0.98; Al -0.34 3.34 0.38; Al -2.35 -0.91 -2.30; N -2.36 -2.31 -1.06; N 3.17 1.61 0.37"}}}}, "charges_with_no_value": {"0": "In r²SCAN an electron lies in the film, away from the guest, in most or all of the cells."}, "doubts": ["Some of these results are doubtful; see the notes after them."], "notes_on_the_results": {"doubts": ["At charge +1 in cell 2, the film ends 0.13 eV lower in r²SCAN once the guest is taken out again, and that gain isn't counted."]}, "run_times": ["the guest's starting places, by geometry alone, 3 runs: 7 to 9 s each on 4 vCPUs (AMD EPYC 9755).", "relaxations with a learned potential, and not DFT, 12 runs (109 atoms): 8 to 28 s each on one shared H100.", "relaxations at each charge, in r²SCAN at the searches' cutoff, in our DFT code, 3 runs (109 atoms): 26 to 46 s each on one H100.", "single points in r²SCAN, then r²SCAN+rVV10, then PBEsol, with the search for lower states, in our DFT code, 6 runs (108 to 109 atoms): 38 to 74 s each on 8 vCPUs (AMD EPYC, AMD EPYC 9755).", "single points in HSE06, then DD-PBE0, with the search for lower states, in our DFT code, 3 runs (108 atoms): 12 to 17 s each on one H200.", "single points in HSE06, then DD-PBE0, with the search for lower states, in our DFT code, 3 runs (109 atoms): 12 to 14 s each on one H100.", "relaxations of the film with the guest taken out, in r²SCAN at the searches' cutoff, in our DFT code, 3 runs (108 atoms): 41 to 118 s each on 4 vCPUs (AMD EPYC 9755).", "single points in r²SCAN, with the search for lower states, in our DFT code, 3 runs (108 atoms): 44 to 58 s each on 8 vCPUs (AMD EPYC 9755).", "relaxations at each charge, in r²SCAN at the searches' cutoff, in our DFT code: 1 s on 4 vCPUs (AMD EPYC 9755).", "the free atom in r²SCAN, in our DFT code (1 atoms): 24 s on 8 vCPUs (AMD EPYC).", "the free atom in r²SCAN+rVV10, in our DFT code (1 atoms): 31 s on 8 vCPUs (AMD EPYC).", "the free atom in PBEsol, in our DFT code (1 atoms): 10 s on 8 vCPUs (AMD EPYC).", "the free atom in HSE06, in our DFT code (1 atoms): 27 s on 8 vCPUs (AMD EPYC).", "the free atom in DD-PBE0, in our DFT code (1 atoms): 44 s on 8 vCPUs (AMD EPYC 9755).", "the guest's own crystal, relaxed in r²SCAN, in our DFT code (1 atoms): 12 s on 8 vCPUs (AMD EPYC).", "the guest's own crystal, relaxed in r²SCAN+rVV10, in our DFT code (1 atoms): 15 s on 8 vCPUs (AMD EPYC).", "the guest's own crystal, relaxed in PBEsol, in our DFT code (1 atoms): 9 s on 8 vCPUs (AMD EPYC)."]}